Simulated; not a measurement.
{"formula": "AlP", "crystal": "AlP", "space_group": "F-43m", "property": "how much a point defect lowers the lattice thermal conductivity", "of": {"defect": "Zn on Al's site", "site": "4a (0, 0, 0)", "charge": -1, "unpaired_electrons": 0, "guest's_distance_from_that_site_in_r²SCAN_Å": 0.0, "masses_amu": {"Zn": 65.4, "Al": 27.0}, "1e20_per_cm3_as_percent_of_the_atoms": 0.2}, "series": ["Defects on Al's site in AlP, at a charge of −1, as scatterers of heat", "Zn on Al's site in AlP, at each charge, as a scatterer of heat", "Zn on Al's site in different crystals, at a charge of −1, as a scatterer of heat"], "method": {"programs": "VASP 6.6.1 for the forces, phono3py 4.13 for three-phonon scattering and the Boltzmann equation, FourPhonon 1.3 for four-phonon scattering, and our own scripts for the sum over the three lowest branches, isotope scattering (by Tamura's formula), relaxations, force constants and T-matrix", "steps": ["The defect's spin and starting structure were taken from a separate search of ours in VASP, among several structures. By that search's energies in r²SCAN, set against HSE06's band edges, this is its stable charge for Fermi levels from 0.5 to 2.28 eV above the valence-band top, in a gap of 2.28 eV.", "It was relaxed in r²SCAN in supercells of 64 and 216 sites, and from r²SCAN's structure in HSE06 and in PBEsol in 64, each at that method's own lattice constants, in a uniform background charge. Since one k-point can distort a defect in the small supercell, r²SCAN relaxed it there with 4 symmetric ones, and the force that one alone then leaves was taken out of the other two methods' relaxations. Its distances and stretching constants are given for the large supercell in r²SCAN, and for the small one in the other two.", "In each of those, force constants were calculated for the guest and its first neighbours, and for any far-moved or spin-bearing atoms and their neighbours, by moves of ±0.02 Å, with symmetry used for equivalent atoms. In r²SCAN's small supercell that was done for the nearest 17 atoms, out to about the second neighbours, and every method takes the outer ones' part from there. HSE06 and PBEsol take the change from the small supercell to the large one from r²SCAN. Further out, to about 11 Å, the change in the force constants comes from the defect's strain and the pure crystal's third-order constants.", "Each phonon's rate of scattering is the T-matrix's, which holds to all orders for one defect in an endless crystal (after Mingo and others, 2010). It's averaged over the defect's orientations, multiplied by the concentration, and added to the phonon's other rates. A rate that is given for a frequency is a weighted mean over the phonons within about 12% of it, each scaled to it as the fourth power (or within about 20% and as the square, for the pure crystal's). So near a sharp resonance it can be far from the rate at that very frequency. Mass and bonds interfere, so their separate parts don't add up to the whole. A resonance here is a frequency at which one scattering channel's phase shift rises through an odd multiple of π/2, where that channel scatters as strongly as it can. It may be sharp or very broad, and is counted only if the shift goes on by at least 0.1π before it falls back. The shifts are found with the crystal's spectrum smoothed over about 0.2% of its highest frequency, so a resonance that needs a sharper feature of that spectrum, such as a flat band's edge, isn't counted. In 200 tests on coarser grids of frequencies and wavevectors, 96% gave the same result within 3%. In the others the lowest resonance moved by up to 60%, or was found on only one grid.", "The pure crystal was relaxed in each method, at 0 K and with no thermal expansion. HSE06's was relaxed in r²SCAN with the hybrid's change in the forces and stress added, as found in a supercell of 64 atoms.", "Its harmonic force constants come from moving each atom by ±0.02 Å, in r²SCAN in a supercell of 216 atoms. HSE06's and PBEsol's are those, plus the method's own difference from r²SCAN in 64 atoms. Each supercell has one k-point, away from Γ, and a cutoff of 420 eV. The dipoles' long-range part has VASP's Born charges in PBEsol, and the electronic permittivity in r²SCAN from our DFT code. It's multiplied by 1.00 in HSE06 and 0.90 in PBEsol, as fitted to their distant force constants.", "Its third- and fourth-order constants were fitted to the forces in small, randomly shaken supercells, in r²SCAN and in PBEsol. HSE06 has no fit of its own. It takes r²SCAN's, with the third order multiplied by 1.00, the ratio of the two methods' cubic forces in one shaken supercell.", "The conductivity is the lattice's alone, with three-phonon, four-phonon and natural isotope scattering, and is a mean over directions unless one is named. Relaxation times were summed over a mesh of 29,791 wavevectors, except in the three lowest branches, which our own script summed over 6,000 distinct ones that crowd towards Γ. There the three- and four-phonon rates are interpolated, with the three-phonon ones near Γ calculated on meshes two and four times as fine. For longer waves than were calculated, both are taken to fall as the square of the frequency. What the full solution of the Boltzmann equation adds to the relaxation times' result was taken from a mesh of 9,261 wavevectors, and the tunnelling between branches was added."], "known_error": "This method missed our pass mark against measurements at 300 K. For 11 impurities that give few free carriers, r²SCAN's added thermal resistivity is typically off by a factor of 1.6, either way, where the mark was 1.5. The worst three are off by 2.5 to 3, and the conductivity itself typically by 22%. Of 21 pairs of their samples that differ clearly, 15 are in the right order. A twelfth impurity gave no result. It's much worse for dopants that give free carriers. For five in Si, 3C-SiC and GaN, the measured added resistivity is typically four times r²SCAN's, and can be far more, probably because the carriers' own scattering is left out. So these values aren't those of a crystal with that many free carriers. The change in the force constants is cut off beyond the nearest atoms, in every method alike. Against r²SCAN's own forces for a frozen sound wave, on ten dopants, that put the bonds' part of the scattering off by about 10% in the middle of the acoustic band, and by a typical factor of 1.5 (2.7 at worst) at the lowest frequencies tested, either way. Against published calculations of 12 defects, r²SCAN's added resistivity is within 40% for nine. For three shallow dopants it's about two to four times smaller than theirs, which we haven't explained."}, "results": {"r²SCAN": {"mean_conductivity_at_300_K_without_free_carriers_W_per_m_K": {"pure": 107, "1e17 per cm³": 107, "1e18 per cm³": 106, "1e19 per cm³": 94.2, "1e20 per cm³": 57.6, "1e21 per cm³": 23.9}, "defects_per_cm3_that_lower_it_by": {"a tenth": 7.7e+18, "half": 1.2e+20}, "with_1e20_defects_per_cm3": {"fall_at_300_K_percent": 46, "added_thermal_resistivity_at_300_K_m_K_per_kW": 8.1, "conductivity_at_300_K_with_part_of_the_scattering_W_per_m_K": {"the change of mass alone": 68.8, "the change of the bonds alone": 91.2}, "other_conductivities_W_per_m_K": {"at 200 K": {"pure": 195, "with_defects": 84.0}, "at 400 K": {"pure": 73.8, "with_defects": 44.8}, "at 600 K": {"pure": 44.3, "with_defects": 31.1}, "with boundaries that limit free paths to 20 nm, at 300 K": {"pure": 14.5, "with_defects": 11.2}, "with boundaries that limit free paths to 100 nm, at 300 K": {"pure": 37.5, "with_defects": 22.7}, "with boundaries that limit free paths to 1000 nm, at 300 K": {"pure": 76.3, "with_defects": 38.5}}, "below_which_half_of_the_heat_is_carried_by_relaxation_times_at_300_K": {"frequency_THz": {"pure": 3.4}, "free_path_nm": {"pure": 190}}, "mean_scattering_rates_of_phonons_at_300_K_per_ns": {"1 THz": {"by_the_defects": 0.093, "by_their_mass_alone": 0.074, "by_their_bonds_alone": 0.0062, "in_the_pure_crystal": 2.7}, "1.5 THz": {"by_the_defects": 0.7, "by_their_mass_alone": 0.47, "by_their_bonds_alone": 0.033, "in_the_pure_crystal": 5.5}, "2 THz": {"by_the_defects": 4.3, "by_their_mass_alone": 2.1, "by_their_bonds_alone": 0.12, "in_the_pure_crystal": 6.9}, "3 THz": {"by_the_defects": 170, "by_their_mass_alone": 39, "by_their_bonds_alone": 1.9, "in_the_pure_crystal": 25}, "4 THz": {"by_the_defects": 77, "by_their_mass_alone": 63, "by_their_bonds_alone": 20, "in_the_pure_crystal": 40}, "6 THz": {"by_the_defects": 67, "by_their_mass_alone": 34, "by_their_bonds_alone": 28, "in_the_pure_crystal": 56}}}, "lowest_resonance": {"frequency_THz": 3.1}, "the_guest's_neighbours": [{"to": "4 P", "distance_Å": 2.37, "stretching_constant_eV_per_Å2": 4.3}], "Al's_neighbours_in_the_pure_crystal": [{"to": "4 P", "distance_Å": 2.37, "stretching_constant_eV_per_Å2": 6.3}], "principal_stiffnesses_against_moving_that_atom_alone_eV_per_Å2": {"Zn": [7.1, 7.1, 7.1], "Al in the pure crystal": [11.3, 11.3, 11.3]}}, "HSE06": {"mean_conductivity_at_300_K_without_free_carriers_W_per_m_K": {"pure": 107, "1e17 per cm³": 107, "1e18 per cm³": 105, "1e19 per cm³": 93.1, "1e20 per cm³": 57.3, "1e21 per cm³": 24.1}, "defects_per_cm3_that_lower_it_by": {"a tenth": 7.1e+18, "half": 1.2e+20}, "with_1e20_defects_per_cm3": {"fall_at_300_K_percent": 46, "added_thermal_resistivity_at_300_K_m_K_per_kW": 8.1, "conductivity_at_300_K_with_part_of_the_scattering_W_per_m_K": {"the change of mass alone": 68.8, "the change of the bonds alone": 89.8}, "other_conductivities_W_per_m_K": {"at 200 K": {"pure": 194, "with_defects": 83.8}, "at 400 K": {"pure": 73.2, "with_defects": 44.5}, "at 600 K": {"pure": 44.3, "with_defects": 30.9}, "with boundaries that limit free paths to 20 nm, at 300 K": {"pure": 14.3, "with_defects": 11.0}, "with boundaries that limit free paths to 100 nm, at 300 K": {"pure": 36.7, "with_defects": 22.4}, "with boundaries that limit free paths to 1000 nm, at 300 K": {"pure": 75.0, "with_defects": 38.1}}, "below_which_half_of_the_heat_is_carried_by_relaxation_times_at_300_K": {"frequency_THz": {"pure": 3.2}, "free_path_nm": {"pure": 220}}, "mean_scattering_rates_of_phonons_at_300_K_per_ns": {"1 THz": {"by_the_defects": 0.098, "by_their_mass_alone": 0.075, "by_their_bonds_alone": 0.0087, "in_the_pure_crystal": 2.7}, "1.5 THz": {"by_the_defects": 0.75, "by_their_mass_alone": 0.48, "by_their_bonds_alone": 0.046, "in_the_pure_crystal": 5.5}, "2 THz": {"by_the_defects": 4.9, "by_their_mass_alone": 2.2, "by_their_bonds_alone": 0.17, "in_the_pure_crystal": 6.8}, "3 THz": {"by_the_defects": 190, "by_their_mass_alone": 43, "by_their_bonds_alone": 3.0, "in_the_pure_crystal": 24}, "4 THz": {"by_the_defects": 74, "by_their_mass_alone": 61, "by_their_bonds_alone": 27, "in_the_pure_crystal": 42}, "6 THz": {"by_the_defects": 66, "by_their_mass_alone": 33, "by_their_bonds_alone": 31, "in_the_pure_crystal": 55}}}, "lowest_resonance": {"frequency_THz": 3.0}, "the_guest's_neighbours": [{"to": "4 P", "distance_Å": 2.38, "stretching_constant_eV_per_Å2": 4.5}], "Al's_neighbours_in_the_pure_crystal": [{"to": "4 P", "distance_Å": 2.37, "stretching_constant_eV_per_Å2": 6.5}], "principal_stiffnesses_against_moving_that_atom_alone_eV_per_Å2": {"Zn": [7.2, 7.2, 7.2], "Al in the pure crystal": [11.4, 11.4, 11.4]}}, "PBEsol": {"mean_conductivity_at_300_K_without_free_carriers_W_per_m_K": {"pure": 84.3, "1e17 per cm³": 84.1, "1e18 per cm³": 82.9, "1e19 per cm³": 74.5, "1e20 per cm³": 49.9, "1e21 per cm³": 22.8}, "defects_per_cm3_that_lower_it_by": {"a tenth": 8.2e+18, "half": 1.8e+20}, "with_1e20_defects_per_cm3": {"fall_at_300_K_percent": 41, "added_thermal_resistivity_at_300_K_m_K_per_kW": 8.2, "conductivity_at_300_K_with_part_of_the_scattering_W_per_m_K": {"the change of mass alone": 57.9, "the change of the bonds alone": 76.8}, "other_conductivities_W_per_m_K": {"at 200 K": {"pure": 153, "with_defects": 75.0}, "at 400 K": {"pure": 57.6, "with_defects": 37.9}, "at 600 K": {"pure": 34.6, "with_defects": 25.6}, "with boundaries that limit free paths to 20 nm, at 300 K": {"pure": 12.0, "with_defects": 9.67}, "with boundaries that limit free paths to 100 nm, at 300 K": {"pure": 28.6, "with_defects": 19.1}, "with boundaries that limit free paths to 1000 nm, at 300 K": {"pure": 57.2, "with_defects": 32.6}}, "below_which_half_of_the_heat_is_carried_by_relaxation_times_at_300_K": {"frequency_THz": {"pure": 2.6}, "free_path_nm": {"pure": 310}}, "mean_scattering_rates_of_phonons_at_300_K_per_ns": {"1 THz": {"by_the_defects": 0.12, "by_their_mass_alone": 0.095, "by_their_bonds_alone": 0.0067, "in_the_pure_crystal": 3.0}, "1.5 THz": {"by_the_defects": 1.0, "by_their_mass_alone": 0.64, "by_their_bonds_alone": 0.037, "in_the_pure_crystal": 6.0}, "2 THz": {"by_the_defects": 7.5, "by_their_mass_alone": 3.2, "by_their_bonds_alone": 0.16, "in_the_pure_crystal": 7.8}, "3 THz": {"by_the_defects": 120, "by_their_mass_alone": 63, "by_their_bonds_alone": 4.4, "in_the_pure_crystal": 37}, "4 THz": {"by_the_defects": 52, "by_their_mass_alone": 41, "by_their_bonds_alone": 23, "in_the_pure_crystal": 71}, "6 THz": {"by_the_defects": 45, "by_their_mass_alone": 25, "by_their_bonds_alone": 24, "in_the_pure_crystal": 87}}}, "lowest_resonance": {"frequency_THz": 2.9}, "the_guest's_neighbours": [{"to": "4 P", "distance_Å": 2.36, "stretching_constant_eV_per_Å2": 4.6}], "Al's_neighbours_in_the_pure_crystal": [{"to": "4 P", "distance_Å": 2.37, "stretching_constant_eV_per_Å2": 6.3}], "principal_stiffnesses_against_moving_that_atom_alone_eV_per_Å2": {"Zn": [7.2, 7.2, 7.2], "Al in the pure crystal": [10.8, 10.8, 10.8]}}}, "agreement": "At 300 K, 1e20 of these defects per cm³ lower the mean conductivity by 46% in r²SCAN, 46% in HSE06 and 41% in PBEsol. So the methods agree closely on the added resistivity, whose largest value is 1.01 times the smallest. Beside that of the Al that it replaces, the guest's mean stiffness is 37% lower in r²SCAN, 37% lower in HSE06 and 33% lower in PBEsol. In every method the change of mass alone scatters more than that of the bonds. The lowest resonance is at 3.1 THz in r²SCAN, 3.0 THz in HSE06 and 2.9 THz in PBEsol.", "structure": {"host": {"cell_in_Å": {"r²SCAN": {"a": 5.473}, "HSE06": {"a": 5.47}, "PBEsol": {"a": 5.471}}, "sites_in_r²SCAN": [["Al", "4a", 0.0, 0.0, 0.0], ["P", "4c", 0.25, 0.25, 0.25]], "starting_structure": "a measured one from the Crystallography Open Database"}, "the_guest's_place_in_r²SCAN_as_fractions_of_the_cell": [0.0, 0.0, 0.0], "nearby_atoms_in_r²SCAN_in_Å_from_the_guest_with_x_along_a_and_y_in_the_plane_of_a_and_b": [["Zn", 0.0, 0.0, 0.0], ["P", 1.37, 1.37, 1.37], ["P", -1.37, -1.37, 1.37], ["P", -1.37, 1.37, -1.37], ["P", 1.37, -1.37, -1.37], ["Al", 2.72, 2.72, 0.02], ["Al", -2.72, -2.72, 0.02], ["Al", -2.72, 0.02, -2.72], ["Al", -0.02, 2.72, -2.72], ["Al", 2.72, 0.02, 2.72], ["Al", -0.02, -2.72, 2.72], ["Al", 2.72, -2.72, -0.02], ["Al", 0.02, -2.72, -2.72], ["Al", 2.72, -0.02, -2.72], ["Al", -2.72, 2.72, -0.02], ["Al", -2.72, -0.02, 2.72], ["Al", 0.02, 2.72, 2.72]]}, "notes": {"on all the methods": ["These values are for this defect alone, spread at random, with no clusters or precipitates. The higher concentrations may be far more than the crystal can dissolve.", "A charged defect comes with free carriers or with other defects that balance its charge, and their own scattering is left out, as is any heat that carriers conduct. For a shallow dopant, the free carriers can scatter more than the dopant does.", "The charge's pull on the ions is included only within the supercell. In 16 tests in r²SCAN, carrying it on to 11 Å by Coulomb's law typically raised the added resistivity by about 10% (from −4 to +21%), so it's probably a little low here, unless other charges screen that pull. The rates at the lowest frequencies typically rose by half, and at most nearly threefold, while some others fell. In 56 more tests it moved the lowest resonance by over 10% in about a tenth, and at most by a factor of two.", "Spin–orbit coupling is left out.", "In r²SCAN, the added resistivity at 1e20 per cm³ changes by 0.14% without the finest mesh of wavevectors, by relaxation times, and by under 0.1% if the second neighbours' own force constants come from the strain alone.", "The pure crystal's own force constants and scattering rates were calculated once beforehand, in 86 core-hours, which the runs below leave out.", "VASP prints its BRMIX warning once in a charged cell's first, rough run, since that starts from neutral atoms' density. That one is harmless."]}, "run_times": ["r²SCAN relaxation in VASP, 2 runs (64 to 216 atoms): 497 to 2,284 s each on 32 vCPUs (AMD EPYC).", "r²SCAN relaxation in VASP (64 atoms): 188 s on 16 vCPUs (AMD EPYC).", "r²SCAN force constants in VASP (64 atoms): 391 s on 16 vCPUs (Intel Xeon).", "the change in the force constants, and the supercell's stability, 4 runs: 1 to 3 s each on 4 vCPUs (AMD EPYC).", "r²SCAN force constants in VASP, 2 runs (216 atoms): 920 to 1,251 s each on 32 vCPUs (AMD EPYC).", "the T-matrix, and the Boltzmann equation in phono3py, 3 runs: 316 to 416 s each on 16 vCPUs (AMD EPYC, Intel Xeon).", "the scattering's phase shifts, for any resonances, 3 runs: 67 to 89 s each on 16 vCPUs (AMD EPYC).", "HSE06 relaxation in VASP (64 atoms): 235 s on 16 vCPUs (AMD EPYC).", "HSE06 force constants in VASP (64 atoms): 787 s on 16 vCPUs (Intel Xeon).", "PBEsol relaxation in VASP (64 atoms): 28 s on 16 vCPUs (Intel Xeon).", "PBEsol force constants in VASP (64 atoms): 116 s on 16 vCPUs (AMD EPYC)."]}